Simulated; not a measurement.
{"formula": "CaZnSnAs2", "space_group": "Cmc2_1", "property": "electric field gradients and quadrupole couplings", "method": {"name": "r²SCAN", "program": "dft", "known_error": "In our tests on 74 crystals, 83 quadrupole couplings of various elements lay typically 10% from the measured ones, and within 25% four times in five, though small ones can be far off."}, "notes": ["The gradients are for atoms at rest. Vzz is the tensor's principal value of largest size. A coupling is the size of eQVzz/h, for the isotope's tabulated quadrupole moment Q (Stone, IAEA, INDC(NDS)-0833, 2021). A site's number counts its element's sites in the structure's order.", "Spin–orbit coupling is left out, which can move the gradients at and beside Sn. In our tests it moved some heavy elements' by next to nothing, and Bi's in Bi₂Se₃ by over half."], "caution": "Some of these results are doubtful; see the notes after them.", "values": {"sites": {"Ca": {"Vzz_1e21_V_per_m2": 0.93, "asymmetry": 0.24, "isotope": "43Ca", "quadrupole_coupling_size_MHz": 0.917, "highest_NQR_line_MHz": 0.195}, "Zn": {"Vzz_1e21_V_per_m2": 3.81, "asymmetry": 0.41, "isotope": "67Zn", "quadrupole_coupling_size_MHz": 11.2, "highest_NQR_line_MHz": 3.27}, "Sn": {"Vzz_1e21_V_per_m2": -15.1, "asymmetry": 0.06}, "As1": {"Vzz_1e21_V_per_m2": -8.33, "asymmetry": 0.97, "isotope": "75As", "quadrupole_coupling_size_MHz": 62.6, "highest_NQR_line_MHz": 35.9}, "As2": {"Vzz_1e21_V_per_m2": 3.01, "asymmetry": 0.76, "Vzz_axis": "along a", "isotope": "75As", "quadrupole_coupling_size_MHz": 22.6, "highest_NQR_line_MHz": 12.3}}}, "structure": {"cell": {"a": 4.095, "b": 14.641, "c": 8.237}, "sites": [["Ca", "4a", 0, 0.1757, 0], ["Zn", "4a", 0, 0.3967, 0.1929], ["Sn", "4a", 0, 0.0841, 0.3632], ["As", "4a", 0, 0.1957, 0.6355], ["As", "4a", 0, 0.4746, 0.4678]], "relaxed_in": "r²SCAN", "starting_structure": "a calculated one from the Open Quantum Materials Database"}, "ground_state": {"method": "r²SCAN", "program": "dft", "energy_above_hull_meV_per_atom": 84, "magnetic_order": "none"}, "notes_on_the_results": {"notes": ["By Löwdin's projections, As1's p orbital along the axis of Vzz holds 1.54 electrons, and the two across it 1.39 each on average; As2's p orbital along the axis of Vzz holds 1.25 electrons, and the two across it 1.42 each on average. These counts move charge from anions to cations, so they compare only between sites with like neighbours, and to about 0.03 electron. In our tests an imbalance of under 0.2 electron followed the gradient poorly.", "Where the asymmetry is near 1, Vzz's sign and axis say little.", "The remaining notes are on the crystal's structure and ground state.", "At its size, the gap in r²SCAN is typically 20 to 40% too narrow, by our tests, and can be under half the real one."]}, "run_times": {"this_property": ["r²SCAN single point with electric field gradients (10 atoms, 162 k-points): 28 s on 4 vCPUs (AMD EPYC).", "r²SCAN single point (10 atoms, 162 k-points): 37 s on 4 vCPUs (AMD EPYC).", "Together these used 4.3 vCPU-minutes."]}}